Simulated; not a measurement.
{"formula": "SrRhAl6", "space_group": "P4/mmm", "property": "Bader charges", "method": {"name": "r²SCAN, with Bader's analysis of the density", "program": "our DFT code", "known_error": "In our tests on over 100 crystals, our DFT code's and VASP's mean charges of an element differed by 0.01 e in the median, and by about 0.3 e at most, in perchlorates, where our DFT code's match a calculation with all the electrons."}, "notes": ["Sites are numbered by element in the order of the structure's list, and are given only where an element's atoms differ by 0.05 e or more.", "A Bader charge is not an oxidation state: in a salt it's usually smaller, and in an alloy it also counts how the atoms share the space.", "Our own script averages the atoms' charges, and gives any maximum of the density on a bond between two like atoms of a non-metal or metalloid to those atoms.", "Electrons between the atoms, as in an electride, count as an atom's unless the density has a maximum there."], "values": {"mean_charges_e": {"Sr": 1.29, "Rh": -3.82, "Al": 0.42}, "charges_of_unlike_sites_e": {"Al1": -1.02, "Al2": 1.14}, "mean_basin_volumes_Å3": {"Sr": 19.2, "Rh": 35.6, "Al": 17.2}}, "structure": {"cell": {"a": 4.292, "c": 8.56}, "sites": [["Sr", "1a", 0, 0, 0], ["Rh", "1b", 0, 0, 0.5], ["Al", "2h", 0.5, 0.5, 0.1506], ["Al", "4i", 0, 0.5, 0.341]], "relaxed_in": "r²SCAN", "starting_structure": "a calculated one from the Alexandria database"}, "ground_state": {"method": "r²SCAN", "program": "our DFT code", "energy_above_hull_meV_per_atom": 55, "magnetic_order": "none"}, "run_times": {"this_property": ["Our DFT code, r²SCAN single point with Bader charges (8 atoms, 512 k-points): 13 s on 4 vCPUs (AMD EPYC)."]}}